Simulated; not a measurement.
{"formula": "GaGeTe", "space_group": "R-3m", "property": "band gap", "method": {"name": "HSE06, without phonons or spin–orbit coupling, but for the values that name the coupling", "program": "dft"}, "notes": ["The change that spin–orbit coupling makes to the gap is from HSE06 made self-consistent with it.", "In our tests on 16 gaps under 4 eV, HSE06 with the coupling was 0.2 eV narrower than measured on average, and it can be 1 eV narrower in an ionic crystal.", "Coordinates of k are in the reciprocal axes of the conventional cell."], "structure": {"cell": {"a": 4.05, "c": 35.077}, "sites": [["Ga", "6c", 0, 0, 0.2472], ["Ge", "6c", 0, 0, 0.178], ["Te", "6c", 0, 0, 0.3835]], "relaxed_in": "r²SCAN+rVV10", "starting_structure": "a calculated one from the Materials Project"}, "values": {"band_gap_eV": 0.9, "gap_type": "direct", "valence_top_at": "zone-boundary point k = (0, 0, 1.5)", "conduction_bottom_at": "zone-boundary point k = (0, 0, 1.5)", "least_direct_gap_eV": 0.9, "band_gap_with_spin_orbit_eV": 0.81, "least_direct_gap_with_spin_orbit_eV": 0.81}, "ground_state": {"method": "r²SCAN+rVV10", "program": "dft", "energy_above_hull_meV_per_atom": 0, "band_gap_eV": 0.53, "band_gap_with_spin_orbit_eV": 0.46, "magnetic_order": "none"}, "notes_on_the_results": {"on_the_method": {"known_error": "In our tests on 27 semiconductors to which it gave under 1 eV, HSE06 missed the measured gap by 0.2 eV on average."}}, "run_times": {"this_property": ["HSE06 single point with band energies, 2 runs (6 atoms): 18 s (25 k-points, bands at 1 k-point) and 7.2 min (100 k-points, bands at 2 k-points) on 16 vCPUs (AMD EPYC).", "HSE06+SOC single point with band energies (6 atoms, 25 k-points, bands at 1 k-point): 77 s on 16 vCPUs (AMD EPYC).", "Together these used 2.4 vCPU-hours."]}}